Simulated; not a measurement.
{"step": "MoH* → Mo* + H*", "face": "Mo(321)", "about": "Part of a network of reactions for the thermal atomic layer deposition of Mo on itself. The slab was cut from the crystal at rev-vdW-DF2's lattice (a = 3.149 Å), and is 8.2 Å thick, with its lowest 45% of atoms held. It has narrow (110) terraces, between close-packed steps. In rev-vdW-DF2's tests of this slab with Cl, CO and an adatom, a finer k-mesh than the energies' moved an energy of adsorption by up to 0.02 eV (0.9%), a wider cell (where the site was the same) by 0.010 eV (0.5%), and more held layers by 0.007 eV (0.4%), where the percentages are of those energies' mean size.", "method": "Plane-wave PAW DFT in our DFT code. rev-vdW-DF2 made the structures and vibrations, from starts that learned potentials proposed, and r²SCAN+rVV10, optB88-vdW and RPBE are single points on those structures. optB88-vdW is close kin to rev-vdW-DF2, so their agreement shows little, and RPBE has no dispersion, so it binds large fragments too weakly. A star marks what is adsorbed. Each fragment is alone in its cell on a clean face, where a film that grows is crowded and rough. Energies are electronic, with no zero-point energy unless they say so. The slab is Mo66, with its lowest 30 atoms held, in a cell of 1.11 nm² by 22.5 Å, with a dipole correction. Its k-mesh is 2×2 shifted for structures and 3×3 for energies, which are extrapolated from a Gaussian smearing of 0.2 eV. Each energy had a search for lower electronic states. rev-vdW-DF2's also tested for a magnet, and the other methods have spin only where it found one. Wavenumbers are with the slab held still, so by the reduced mass the stretch of a bond to one of its atoms is too low, by up to about half where that atom is much the lighter. Reactants and products are each at their lowest found, and apart, from runs that aren't among those timed here. Atoms count as bonded within 1.22 times the sum of their covalent radii plus 0.1 Å, and hollows of different stacking aren't told apart.", "search": "The learned potential PET-MAD began 18 scans and 40 guesses with the bonds half made, and refined the lowest, which it also tried at 24 other places. Another learned potential climbed from 32 copies of the lowest tops. DFT tried 3 of the lowest paths, and a lower one may exist. Moves between sites and conformers are taken to be faster than the step. One calculator jumped between all these structures, which is the likely cause of any warning on its trajectory's energy.", "known_errors": ["Against 15 barriers of small molecules on Ru, Rh, Ir and NiAl, derived from measurements (three are those of functionals that match molecular beams, one of them RPBE), the mean absolute error was 0.41 eV (46% of the mean size) in rev-vdW-DF2, 0.50 (55%) in r²SCAN+rVV10, 0.35 (39%) in optB88-vdW and 0.16 (18%) in RPBE. On average rev-vdW-DF2 put the 7 from the gas 0.56 eV (77%) too low, the 5 splittings on the surface 0.29 eV (31%) too low and the 3 recombinations 0.28 eV (22%) too high. In rev-vdW-DF2, 29 differences between them of over 0.2 eV (0.87 on average) were 58% off, and 86% had the right sign. So rev-vdW-DF2 missed our pass mark (0.2 eV and 25%, with differences under 50% off and 85% right in sign). RPBE met it. Trends between faces are barely tested. No measured case had a halogen, a precursor or a large ligand, or was on Mo or a silicide.", "In all 26 whole reactions that were checked against tabulated enthalpies (of metal halides, carbonyls and RuO₄), all four methods put the way from the gaseous precursor to the film too far uphill, by a mean 1.6 to 1.9 eV a molecule (47% to 57% of the mean size). Their spread doesn't show this error, and how it's shared among the steps is unknown.", "A random 162 steps were searched again on PET-MAD alone, about three times as hard and from another seed. In rev-vdW-DF2 its top was over 0.1 eV lower (about 14% of a typical barrier) in 24, and that much higher in 11. Only 10 of the lower ones were converged saddles that lead to the products, and those were at most 0.5 eV lower.", "As a test of the program alone, VASP made r²SCAN+rVV10 single points on the same structures for 1099 steps of smaller fragments without spin. Its barriers differed from our DFT code's by a mean 0.004 eV (0.6% of their mean size), and by at most 0.03."], "outcome": "The top is a saddle that was converged on DFT's forces, with a negative curvature along its mode. DFT relaxations from its two sides gave the structures before and after it. Those could stop at 0.05 eV/Å, so either may be a shelf and no true minimum.", "top_above_the_reactants_eV": {"rev-vdW-DF2": 0.13, "r²SCAN+rVV10": 0.15, "optB88-vdW": 0.12, "RPBE": 0.13, "range": "0.03 eV, 23% of their mean size (0.03 eV without RPBE)"}, "reaction_energy_eV": {"rev-vdW-DF2": -0.08, "r²SCAN+rVV10": -0.07, "optB88-vdW": -0.1, "RPBE": -0.1, "range": "0.03 eV, of values near zero (0.03 eV without RPBE)", "signs": "agree"}, "rates": {"about": "By transition-state theory, at kT/h over the highest in free energy of the top and the two sides, with no tunnelling, diffusion or count of equivalent paths. Where two fragments meet, a constant is per site, and is to be multiplied by both coverages. The adsorbate's atoms vibrate harmonically on a rigid slab, with imaginary modes and those under 50 cm⁻¹ raised to that, which understates the entropy of what is loosely bound.", "°C": [200, 300, 400], "forward": {"rev-vdW-DF2_zero_point_change_to_the_top_eV": -0.02, "rev-vdW-DF2_prefactor_over_the_top_at_300_°C_per_s": "9.4e+12", "log10_rate_constant_per_s": {"rev-vdW-DF2": [11.8, 12.0, 12.2], "r²SCAN+rVV10": [11.5, 11.8, 12.0], "optB88-vdW": [11.8, 12.0, 12.2], "RPBE": [11.7, 12.0, 12.2], "range": [0.3, 0.2, 0.2], "range_without_RPBE": [0.3, 0.2, 0.2]}}, "backward": {"rev-vdW-DF2_zero_point_change_to_the_top_eV": -0.03, "rev-vdW-DF2_prefactor_over_the_top_at_300_°C_per_s": "6.6e+12", "log10_rate_constant_per_s": {"rev-vdW-DF2": [10.9, 11.3, 11.5], "r²SCAN+rVV10": [10.7, 11.1, 11.4], "optB88-vdW": [10.7, 11.1, 11.4], "RPBE": [10.6, 11.0, 11.3], "range": [0.3, 0.3, 0.2], "range_without_RPBE": [0.2, 0.2, 0.1]}}}, "in_rev-vdW-DF2": {"apart": {"MoH*": "Mo to 6 Mo; H to 2 Mo", "Mo*": "Mo to 6 Mo", "H*": "H to 2 Mo"}, "along_the_path": {"before": {"eV_against_the_top_on_the_structures_mesh": -0.11, "parting_Mo1–H2_Å": 2.09, "bonded": "Mo to 6 Mo; H to 2 Mo"}, "top": {"eV_against_the_top_on_the_structures_mesh": 0.0, "parting_Mo1–H2_Å": 3.23, "bonded": "Mo to 6 Mo; H to 2 Mo"}, "after": {"eV_against_the_top_on_the_structures_mesh": -0.06, "parting_Mo1–H2_Å": 3.63, "bonded": "Mo to 6 Mo; H to 3 Mo"}}, "at_the_top": {"bonds_to_the_slab_Å": {"Mo1–Mo(s)": [2.39, 2.53, 2.8, 2.84, 3.0, 3.02], "H2–Mo(s)": [1.9, 1.94]}, "bader_charge_e": -0.54, "bader_charges_e": {"Mo1": -0.1, "H2": -0.44}, "work_function_eV": {"clean": 4.45, "with_it": 4.38}, "d_band_centre_of_the_bonded_atoms_when_clean_eV": -0.2, "largest_move_of_a_slab_atom_Å": 0.08, "wavenumbers_cm-1": "248i 83 110 213 1044 1250", "structure_Å": "Mo1 0.00 0.00 0.68; H2 -2.39 -2.10 1.24; Mo(s) -0.92 0.11 -1.52; Mo(s) 1.14 -1.80 -1.42; Mo(s) 2.04 0.62 -0.68; Mo(s) 0.05 2.50 -0.67; Mo(s) -2.87 -0.69 0.05; Mo(s) -0.92 -2.56 0.05"}}, "run_times": ["a search for a fragment's poses with the learned potential PET-MAD (68 atoms): 66 s on 16 vCPUs (AMD EPYC).", "a search for a step's saddles with the learned potential PET-MAD (68 atoms): 381 s on 16 vCPUs (Intel Xeon).", "rev-vdW-DF2 search for a saddle and its ends in our DFT code, with the learned potential PET-MAD choosing the steps (68 atoms): 1,270 s on 16 vCPUs (Intel Xeon).", "rev-vdW-DF2 relaxation of a slab in our DFT code (66 atoms): 29 s on 16 vCPUs (AMD EPYC).", "rev-vdW-DF2 single point on a slab in our DFT code, with a search for lower electronic states, 3 runs (66 to 68 atoms): 15 to 322 s each on 16 vCPUs (AMD EPYC).", "r²SCAN+rVV10 single point on a slab in our DFT code, with a search for lower electronic states, 2 runs (66 to 68 atoms): 109 to 320 s each on 16 vCPUs (AMD EPYC, Intel Xeon).", "optB88-vdW single point on a slab in our DFT code, with a search for lower electronic states, 2 runs (66 to 68 atoms): 31 to 184 s each on 16 vCPUs (AMD EPYC, Intel Xeon).", "RPBE single point on a slab in our DFT code, with a search for lower electronic states, 2 runs (66 to 68 atoms): 29 to 39 s each on 16 vCPUs (AMD EPYC).", "searches for saddles and their ends with a learned potential, and not DFT (68 atoms): 23 s on one shared H100.", "rev-vdW-DF2 force constants of an adsorbate by finite differences in our DFT code (68 atoms): 321 s on 16 vCPUs (Intel Xeon)."]}